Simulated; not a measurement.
{"formula": "TeO2", "space_group": "Pnma", "property": "band gap", "method": {"name": "HSE06, without phonons or spin–orbit coupling, but for the values that name the coupling", "program": "dft"}, "notes": ["HSE06's band edges were sought on its k-mesh, at points where the ground state's bands lie at or near their edges, and where its own levels pointed to a narrower gap. So a place that symmetry doesn't fix is usually taken from those bands, and is only rough.", "The change that spin–orbit coupling makes to the gap is from HSE06 made self-consistent with it.", "Coordinates of k are in the reciprocal axes of the conventional cell."], "structure": {"cell": {"a": 5.367, "b": 3.901, "c": 8.111}, "sites": [["Te", "4c", 0.2408, 0.25, 0.0697], ["O", "4c", 0.3827, 0.25, 0.5123], ["O", "4c", 0.4177, 0.25, 0.875]], "relaxed_in": "r²SCAN+rVV10", "starting_structure": "a calculated one from the Alexandria database"}, "values": {"band_gap_eV": 4.25, "gap_type": "indirect", "valence_top_at": "Γ", "conduction_bottom_at": "near k = (0, 0.32, 0)", "least_direct_gap_eV": 4.37, "least_direct_gap_at": "near k = (0, 0.32, 0)", "band_gap_with_spin_orbit_eV": 4.2, "least_direct_gap_with_spin_orbit_eV": 4.33}, "measured": ["Measured on TeO2 (P41212): band gap 3.58 eV (powder, 295 K, diffuse reflectance).", "Measured on TeO2 (P41212): optical gap 3.5 eV.", "Measured on TeO2 (amorphous): optical gap 3.37 eV.", "Measured on TeO2 (alpha-TeO2 (paratellurite), P41212): smallest direct gap 3.79 eV (powder, diffuse reflectance spectroscopy)."], "ground_state": {"method": "r²SCAN+rVV10", "program": "dft", "energy_above_hull_meV_per_atom": 69, "band_gap_eV": 3.38, "band_gap_with_spin_orbit_eV": 3.33, "magnetic_order": "none"}, "notes_on_the_results": {"notes": ["The remaining notes are on the crystal's structure and ground state.", "The crystal lies 69 meV per atom above another structure of this formula, a measured one (COD 1530871) in space group P4_32_12, whose strongest bonds, judged by their lengths, form a three-dimensional network."], "on_the_method": {"known_error": "In our tests on crystals other than halides to which it gave 4 to 6 eV, HSE06 missed 14 measured band gaps by 0.4 eV on average, nearly always too narrow, and 28 edges of absorption by as much, either way."}}, "run_times": {"this_property": ["HSE06 single point with band energies, 2 runs (12 atoms, bands at 2 k-points): 15 s (30 k-points) and 17 s (32 k-points) on 16 vCPUs (AMD EPYC).", "HSE06+SOC single point with band energies (12 atoms, 30 k-points, bands at 2 k-points): 1.7 min on 16 vCPUs (AMD EPYC).", "Together these used 36 vCPU-minutes."]}}